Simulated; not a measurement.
{"formula": "C12H20N2O", "space_group": "P2_1", "property": "band gap", "method": {"name": "HSE06, without phonons or spin–orbit coupling, but for the values that name the coupling", "program": "dft", "known_error": "In our tests on crystals of molecules or rare-gas atoms, HSE06's gap was 2 to 4.6 eV narrower than our G₀W₀'s and 3.8 narrower than one measured band gap, though 0.3 above one edge of absorption."}, "notes": ["Coordinates of k are in the reciprocal axes of the conventional cell."], "values": {"band_gap_eV": 4.23, "gap_type": "indirect", "valence_top_at": "zone-boundary point k = (0, 0, 0.5)", "conduction_bottom_at": "Γ", "least_direct_gap_eV": 4.26, "least_direct_gap_at": "Γ", "band_gap_with_spin_orbit_eV": 4.23}, "structure": {"cell": {"a": 8.385, "b": 6.308, "c": 10.903, "beta": 104.92}, "sites": [["C", "2a", 0.0069, 0, 0.3314], ["C", "2a", 0.0392, 0.2202, 0.8726], ["C", "2a", 0.0638, 0.6643, 0.244], ["C", "2a", 0.0936, 0.5546, 0.7868], ["C", "2a", 0.0906, 0.8045, 0.3482], ["C", "2a", 0.1178, 0.4168, 0.8895], ["C", "2a", 0.2411, 0.8795, 0.5713], ["C", "2a", 0.3434, 0.1622, 0.1971], ["C", "2a", 0.361, 0.0609, 0.5659], ["C", "2a", 0.4004, 0.1735, 0.6934], ["C", "2a", 0.3926, 0.8616, 0.0611], ["C", "2a", 0.4568, 0.9791, 0.1867], ["H", "2a", 0.0232, 0.1105, 0.4096], ["H", "2a", 0.0572, 0.1099, 0.9514], ["H", "2a", 0.125, 0.5109, 0.2566], ["H", "2a", 0.1521, 0.7094, 0.7992], ["H", "2a", 0.1296, 0.9452, 0.592], ["H", "2a", 0.1959, 0.4622, 0.9809], ["H", "2a", 0.217, 0.1061, 0.1856], ["H", "2a", 0.2821, 0.6338, 0.4556], ["H", "2a", 0.3006, 0.7777, 0.6511], ["H", "2a", 0.2875, 0.2468, 0.7061], ["H", "2a", 0.2726, 0.7904, 0.0582], ["H", "2a", 0.3042, 0.1735, 0.4904], ["H", "2a", 0.3422, 0.2779, 0.1223], ["H", "2a", 0.3844, 0.2417, 0.2887], ["H", "2a", 0.3745, 0.9708, -0.0192], ["H", "2a", 0.3646, 0.7686, 0.2911], ["H", "2a", 0.4397, 0.0537, 0.7685], ["H", "2a", 0.4196, 0.5405, 0.8089], ["H", "2a", 0.4767, 0.737, 0.0475], ["H", "2a", 0.4919, 0.9416, 0.453], ["O", "2a", 0.4897, 0.4827, 0.4557], ["N", "2a", 0.196, 0.7443, 0.4611], ["N", "2a", 0.4756, 0.8398, 0.2983]], "relaxed_in": "r²SCAN+rVV10", "starting_structure": "a measured one from the Crystallography Open Database"}, "ground_state": {"method": "r²SCAN+rVV10", "program": "dft", "energy_above_hull_meV_per_atom": 117, "band_gap_eV": 3.4, "magnetic_order": "none"}, "notes_on_the_results": {"notes": ["At their nearest, the two edges' k-points lie 0.30 Å⁻¹ apart.", "Spin–orbit coupling doesn't change the gap in r²SCAN on this structure, and so is taken not to change HSE06's.", "The remaining notes are on the crystal's structure and ground state.", "Its volume ends 9% smaller than in the measured structure from which it began. The calculation leaves out thermal and zero-point expansion."]}, "run_times": {"this_property": ["HSE06 single point with band energies (70 atoms, 12 k-points, bands at 6 k-points): 28 s on 16 vCPUs (AMD EPYC).", "r²SCAN single point, 2 runs (70 atoms): 11 s (18 k-points) and 24 s (72 k-points) on 16 vCPUs (Intel Xeon).", "r²SCAN single point with band energies, 2 runs (70 atoms, 18 k-points): 15 s (bands at 21 k-points) and 29 s (bands at 56 k-points) on 16 vCPUs (AMD EPYC).", "r²SCAN+SOC single point with band energies (70 atoms, 18 k-points, with a search for the band edges over many further k-points): 3.8 min on 16 vCPUs (Intel Xeon).", "Together these used 90 vCPU-minutes.", "Of these, the runs added for a study of the band edges with spin–orbit coupling (methods run: r²SCAN, r²SCAN+SOC) used 82 vCPU-minutes.", "A calculation may also rest on runs that weren't added for it."]}}